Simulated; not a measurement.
{"property": "core-level binding energies and their shifts (XPS)", "surface": "bare CoSi₂(111), ending in a Si–Co–Si trilayer", "species": "TiF4 (titanium tetrafluoride), adsorbed whole. Its Ti is bonded to 1 Co of the surface; 2 of its F are each bonded to 1 Si of the surface.", "structure_from": "r²SCAN+rVV10 in our DFT code relaxed it, after a search with a learned potential. It's the lowest structure found in which the adsorbate stays whole, and its reactions, which may lead lower, weren't searched for. In that functional it lies at -1.05 eV from the clean slab and the free adsorbate.", "series": ["Core levels after adsorption of compounds of Ti on bare CoSi₂(111), ending in a Si–Co–Si trilayer, changing the ligands", "Core levels after adsorption of the compounds MF4 on bare CoSi₂(111), ending in a Si–Co–Si trilayer, changing the central atom M", "Core levels after adsorption of TiF4 on bare silicides and aluminides, changing the compound"], "slab": "The slab was cut from the bulk crystal, with 3 Si–Co–Si trilayers. The lowest is held at the bulk's places. Here its cell has 54 Si, 27 Co, Ti and 4 F in all, on 1.10 nm², which makes 0.91 of the added species per nm².", "definition": "A binding energy is the energy that takes one electron out of that atom's core shell, with the other electrons relaxed and the nuclei held, as in the main line of an X-ray photoelectron spectrum (XPS). It counts from the Fermi level. For a shift from a gas, the clean face's work function is added. A shift is this line less the other, so that a positive one is a higher binding energy. Its initial-state part is the change in the depth of the shell's Kohn–Sham level without a hole, and its final-state part is the rest, which is negative where the hole is better screened. Satellites, multiplets and vibrations are left out.", "method": "Plane-wave PAW DFT in VASP 6.6.1, in r²SCAN, RPBE and PBEsol, all on that one structure, with a cutoff of 450 eV, real-space projectors, Gaussian smearing of 0.15 eV, a shifted 3×3 mesh, and the Coulomb kernel cut off across the vacuum. The PAW files are Si_GW, Co, Ti_sv and F. Each energy is the difference of two self-consistent total energies, with and without the hole (ΔSCF). The hole is spherical and has no spin, and the rest of the core is frozen. The runs have no spin. The electron goes to the Fermi level. Our own classical correction, for a charge and its mirror image with the calculated dipole, takes out the repulsion of the hole's periodic images. Charges are Bader's, from critic2, and count the hole's own. They're only a rough guide to a shift, since a hole makes its atom's basin swell, and the border between two atoms of one element moves easily. So a species' gain of Bader electrons overstates what the hole draws from the slab, most of all where its atom is bonded to the surface. A bond here is a distance within about 0.4 Å of the sum of two covalent radii.", "scale": "The calculation gives only differences, so each functional is made to match one measured line of each element, which no shift depends on: Ti 2p3/2 at 453.8 eV from the Fermi level in titanium (as given by the X-Ray Data Booklet); F 1s at 694.31 eV in HF gas (as given by Beach, 1985); Co 2p3/2 at 778.06 eV from the Fermi level in CoTe₂ (as given by Shelke et al., 2025); Si 2p3/2 at 107.1 eV in SiH4 gas (our estimate from the 107.3 eV that Ozaki et al., 2016 give for Si 2p, which we take for the doublet's centre).", "known_errors": "Our lab check was on faces of metals, clean and with atoms or small molecules. r²SCAN missed 19 measured shifts of the substrate's own top atoms by 0.07 eV on average, or 20% of their mean size (RPBE by 0.06 eV and PBEsol by 0.06 eV), and by 0.1 at most, and had the right sign in 15 of the 15 of 0.2 eV or more. It missed 34 binding energies by 0.20 eV on average, or 0.05% (RPBE by 0.26 eV and PBEsol by 0.27 eV), and by 0.7 at most. In a change of those from one species or surface to another it missed by 0.29 eV, or 23% of the changes' mean size. That met our own marks. It had no case like this one, with such a species on this sort of substrate, so these values' errors may be larger. A transition metal's own line in a compound is less sure: r²SCAN missed 6 measured shifts of Ti, Cr, Fe and Co between gases by 0.45 eV on average, or 18% (HSE06 by 0.30 eV). The scale of Ti and Co is set in a metallic crystal, and carries over to other materials less well. On such scales r²SCAN's binding energies of gases were off from measurements by -0.1 to +0.1 eV for Sn, -1.2 to -0.3 eV for Ti, -1.1 to -0.3 eV for Cr, +0.3 to +0.4 eV for Fe and +0.2 to +0.9 eV for Co (at most 0.3%), and no other element was tested. A distance between such a line and another element's has that error too, and shifts between like compounds should be surer. On the molecules by which we chose the PAW files, r²SCAN's shifts differed on average from those of all-electron PySCF, whose whole core relaxes, by 0.09 eV for Ti (3%; 3 molecules; 0.10 eV in the final-state part alone), 0.03 eV for F (3%; 8 molecules; 0.01 eV in the final-state part alone), 0.04 eV for Co (5%; 2 molecules; 0.17 eV in the final-state part alone) and 0.18 eV for Si (7%; 6 molecules; 0.11 eV in the final-state part alone). In tests on Al, Cu or Ru, a line moved by 0.02 eV on average and 0.07 at most with the holes twice as far apart, at the same coverage (6 holes, in PBEsol); by 0.01 eV on average and 0.02 at most with a finer k-mesh (6 holes, in PBEsol); by 0.04 eV on average and 0.14 at most with a cutoff of 600 eV and exact projectors (6 holes, in r²SCAN). At the top of a tall species the holes' distance moved one by 0.11 eV. No thicker slab of a metal was tested. No shift of a surface species from a free molecule was checked against measurements, and such a one also has the error of the face's vacuum level. The lines are for this coverage, and include the field of the species in the other cells. In three PBEsol tests outside metals, a quarter of the coverage moved a line by 0.14 to 0.37 eV, or 14 to 27% of the species' change to the vacuum level. A line also depends on its structure: bonds 0.02 Å shorter moved one molecule's Hf 4f by 0.22 eV.", "substrate": {"about": "Its own lines are of a hole in a supercell of 81 atoms of the bulk crystal, at the slab's calculated lattice. The scales' crystals have lattices of their own, so even a pure metal's line can differ a little from the one that sets its scale.", "binding_energy_eV": {"Co 2p3/2": {"r²SCAN": 778.54, "RPBE": 778.61, "PBEsol": 778.59}, "Si 2p3/2": {"r²SCAN": 99.39, "RPBE": 99.5, "PBEsol": 99.58}}, "clean_face's_work_function_eV": {"r²SCAN": 5.29, "RPBE": 5.06, "PBEsol": 5.2}, "work_function_with_the_species_in_r²SCAN_eV": 5.41}, "lines": [{"line": "Ti 2p3/2", "atom": "Ti1", "which_is": "Ti in TiF4, bonded to 4 F, and to Co of the surface", "atoms_like_it_with_itself": 1, "bond_lengths_ang": {"F": [1.76, 1.77, 2.04, 2.04], "surface Co": [2.45]}, "height_over_the_clean_face's_outermost_heavy_atom_ang": 1.9, "doubt": "So cases with and without spin compare poorly.", "binding_energy_eV": {"RPBE": 455.86, "PBEsol": 455.83}, "shifts": [{"from": "free TiF4's Ti bonded to 4 F", "eV": {"RPBE": -6.0, "PBEsol": -5.91}, "initial-state_part_in_r²SCAN_eV": -0.73, "final-state_part_in_r²SCAN_eV": -5.37}], "in_r²SCAN": {"bader_charge_without_and_with_the_hole_e": [2.06, 1.7], "species'_gain_of_bader_electrons_with_the_hole": 1.23, "correction_for_the_hole's_images_already_included_eV": 0.0}}, {"line": "F 1s", "atom": "F2", "which_is": "F in TiF4, bonded to Ti, and to Si of the surface", "atoms_like_it_with_itself": 2, "bond_lengths_ang": {"Ti": [2.04], "surface Si": [1.75]}, "height_over_the_clean_face's_outermost_heavy_atom_ang": 1.7, "binding_energy_eV": {"r²SCAN": 685.61, "RPBE": 685.5, "PBEsol": 685.61}, "shifts": [{"from": "free TiF4's F bonded to Ti", "eV": {"r²SCAN": -1.92, "RPBE": -2.06, "PBEsol": -2.01}, "initial-state_part_in_r²SCAN_eV": 0.86, "final-state_part_in_r²SCAN_eV": -2.78}], "in_r²SCAN": {"bader_charge_without_and_with_the_hole_e": [-0.83, -0.1], "species'_gain_of_bader_electrons_with_the_hole": 0.43, "correction_for_the_hole's_images_already_included_eV": -0.01}}, {"line": "F 1s", "atom": "F3", "which_is": "F in TiF4, bonded to Ti", "atoms_like_it_with_itself": 1, "bond_lengths_ang": {"Ti": [1.77]}, "height_over_the_clean_face's_outermost_heavy_atom_ang": 2.5, "binding_energy_eV": {"r²SCAN": 684.0, "RPBE": 683.97, "PBEsol": 684.07}, "shifts": [{"from": "free TiF4's F bonded to Ti", "eV": {"r²SCAN": -3.53, "RPBE": -3.59, "PBEsol": -3.55}, "initial-state_part_in_r²SCAN_eV": -0.71, "final-state_part_in_r²SCAN_eV": -2.82}], "in_r²SCAN": {"bader_charge_without_and_with_the_hole_e": [-0.63, 0.02], "species'_gain_of_bader_electrons_with_the_hole": 0.62, "correction_for_the_hole's_images_already_included_eV": -0.04}}, {"line": "F 1s", "atom": "F4", "which_is": "F in TiF4, bonded to Ti", "atoms_like_it_with_itself": 1, "bond_lengths_ang": {"Ti": [1.76]}, "height_over_the_clean_face's_outermost_heavy_atom_ang": 3.0, "binding_energy_eV": {"r²SCAN": 684.49, "RPBE": 684.48, "PBEsol": 684.55}, "shifts": [{"from": "free TiF4's F bonded to Ti", "eV": {"r²SCAN": -3.04, "RPBE": -3.08, "PBEsol": -3.06}, "initial-state_part_in_r²SCAN_eV": -0.28, "final-state_part_in_r²SCAN_eV": -2.76}], "in_r²SCAN": {"bader_charge_without_and_with_the_hole_e": [-0.62, 0.02], "species'_gain_of_bader_electrons_with_the_hole": 0.65, "correction_for_the_hole's_images_already_included_eV": -0.07}}, {"line": "Co 2p3/2", "atom": "Co5", "which_is": "surface Co bonded to 7 Si, and to Ti of the species", "atoms_like_it_with_itself": 1, "bond_lengths_ang": {"Si": "2.27 to 2.40", "species Ti": [2.45]}, "height_over_the_clean_face's_outermost_heavy_atom_ang": -0.5, "binding_energy_eV": {"r²SCAN": 778.77, "RPBE": 778.8, "PBEsol": 778.79}, "shifts": [{"from": "the substrate's own line", "eV": {"r²SCAN": 0.23, "RPBE": 0.19, "PBEsol": 0.19}, "initial-state_part_in_r²SCAN_eV": 0.31, "final-state_part_in_r²SCAN_eV": -0.08}], "in_r²SCAN": {"bader_charge_without_and_with_the_hole_e": [-1.26, -0.98], "correction_for_the_hole's_images_already_included_eV": 0.0}}, {"line": "Si 2p3/2", "atom": "Si6", "which_is": "surface Si bonded to 3 Co and 2 Si, and to F of the species", "atoms_like_it_with_itself": 2, "bond_lengths_ang": {"Co": [2.24, 2.27, 2.27], "Si": [2.55, 2.57], "species F": [1.75]}, "height_over_the_clean_face's_outermost_heavy_atom_ang": 0.0, "binding_energy_eV": {"r²SCAN": 99.83, "RPBE": 99.88, "PBEsol": 99.96}, "shifts": [{"from": "the substrate's own line", "eV": {"r²SCAN": 0.44, "RPBE": 0.39, "PBEsol": 0.38}, "initial-state_part_in_r²SCAN_eV": 0.41, "final-state_part_in_r²SCAN_eV": 0.03}], "in_r²SCAN": {"bader_charge_without_and_with_the_hole_e": [1.0, 0.15], "correction_for_the_hole's_images_already_included_eV": 0.0}}], "agreement_of_the_functionals": {"shifts_whose_sign_they_agree_on": 6, "shifts_whose_sign_they_disagree_on": 0, "their_mean_span": "0.09 eV, or 3% of the shifts' mean size"}, "clean_face's_top_atoms'_binding_energies_in_r²SCAN_eV": ["Si bonded to 3 Co and 3 Si, 0.0 Å deep: 98.54", "Co bonded to 7 Si, 0.7 Å deep: 778.24", "Si bonded to 4 Co and 3 Si, 1.4 Å deep: 99.23", "Si bonded to 4 Co, 2.9 Å deep: 99.33"], "structure": {"about": "In Å, with z along the outward normal. The atoms with lines are numbered, and the rest of the species and the slab's nearest atoms follow.", "cell_ang": [[11.259, 0.0, 0.0], [-5.629, 9.75, 0.0], [0.0, 0.0, 21.0]], "atoms": ["Ti1 0.00 0.00 0.00", "F2 1.27 -1.59 -0.18", "F3 1.45 0.84 0.58", "F4 -1.21 -0.69 1.08", "Co5 -0.43 -0.26 -2.39", "Si6 1.44 -1.44 -1.92", "F -0.73 1.90 -0.19", "Si -0.53 1.96 -1.93", "Co 1.39 -3.55 -2.69", "Co 3.28 -0.30 -2.61", "Si -2.34 -1.36 -1.84", "Si 1.41 0.81 -3.31", "Si -0.49 -2.42 -3.32", "Si -2.33 0.77 -3.31", "Si -0.46 -0.27 -4.80", "Si 3.31 -2.46 -3.33", "Co -2.37 2.97 -2.70", "Si 3.27 1.88 -1.95", "Co 1.39 2.98 -2.61"]}, "run_times": ["the ground state of a slab in VASP, in PBEsol and then RPBE and then r²SCAN (86 atoms): 1,099 s on 16 vCPUs (AMD EPYC).", "a core hole of a slab in VASP, in PBEsol and then RPBE and then r²SCAN, 6 runs (86 atoms): 1,048 to 2,381 s each on 16 vCPUs (AMD EPYC, Intel Xeon)."]}